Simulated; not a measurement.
{"formula": "NaNbO3", "space_group": "Pbcm", "property": "relaxed structure and ground state", "method": {"name": "r²SCAN", "program": "ABINIT 10.8.3", "in_general": "The crystal is relaxed with density functional theory in ABINIT, a plane-wave PAW code, using r²SCAN, a meta-GGA functional, with spin. DFT starts from a learned potential's guess (PET-MAD or PET-OMat) where that lies near the starting structure, and from the starting structure too where the guess goes far. A few collinear magnetic orders are tried wherever a moment survives, and the relaxation keeps the starting symmetry unless such an order lowers it. All this is at 0 K, for perfectly ordered crystals, without zero-point energy, spin–orbit coupling, a Hubbard U or long-range dispersion forces. ABINIT's PAW files are the JTH set, which was made with PBE.", "caveats": ["With this program's PAW files, the formation energies of some oxides, nitrides and fluorides lay 0.04 to 0.07 eV per atom from another program's in tests."]}, "values": {"volume_Å3_per_atom": 11.89, "density_g_per_cm3": 4.58, "formation_energy_eV_per_atom": -2.741, "band_gap_eV": 2.86, "least_direct_gap_eV": 2.86, "magnetic_order": "none"}, "structure": {"cell": {"a": 5.509, "b": 5.581, "c": 15.471}, "sites": [["Na", "4c", 0.2574, 0.25, 0], ["Na", "4d", 0.2598, 0.2052, 0.25], ["Nb", "8e", 0.2442, 0.7248, 0.1252], ["O", "4c", 0.6845, 0.25, 0], ["O", "4d", 0.183, 0.7732, 0.25], ["O", "8e", 0.0388, 0.0425, 0.1083], ["O", "8e", 0.4605, 0.0317, 0.6423]], "relaxed_in": "r²SCAN", "starting_structure": "a measured one from the Crystallography Open Database", "before_relaxation": {"space_group": "Pbcm", "cell": {"a": 5.501, "b": 5.562, "c": 15.537}, "sites": [["Na", "4c", 0.229, 0.25, 0], ["Na", "4d", 0.229, 0.217, 0.25], ["Nb", "8e", 0.2531, 0.7344, 0.1251], ["O", "4c", 0.678, 0.25, 0], ["O", "4d", 0.213, 0.778, 0.25], ["O", "8e", 0.035, 0.022, 0.113], ["O", "8e", 0.477, 0.051, 0.651]]}}, "measured": ["Measured at an unlisted temperature: a = 5.501 Å, b = 5.562 Å and c = 15.537 Å (Mishchuk et al., Inorganic Materials, 2004; COD 9014348). The relaxed volume is 0.1% larger. In the measured cell, the relaxed fractional coordinates put every atom within 0.20 Å of its measured place."], "notes_on_the_results": {"notes": ["Relaxed NaNbO₃: space group Pbcm, 40 atoms in the primitive cell, 11.89 Å³ per atom, 4.58 g/cm³", "Neighbours: Na1 has 9 O (3 at 2.35 to 2.37 and 6 at 2.75 to 2.85 Å) [3 more O at 3.12 to 3.16 Å]. Na2 has 10 O (8 at 2.45 to 2.67 and 2 at 3.09 to 3.20 Å) [2 more O at 3.33 Å]. Nb has 6 O at 1.88 to 2.14 Å [NbO₆ octahedron, uneven bonds, angles 84 to 98°]. O1 has 2 Nb at 1.98 Å (157° apart) and 3 Na (1 at 2.35 and 2 at 2.81 Å). O2 has 2 Nb at 1.98 Å (155° apart) and 4 Na (2 at 2.45 to 2.47 and 2 at 3.09 to 3.20 Å). O3 has 2 Nb at 1.88 and 2.12 Å (151° apart) and 3 Na (1 at 2.37, 1 at 2.67 and 1 at 2.85 Å). O4 has 2 Nb at 1.88 and 2.14 Å (162° apart) and 3 Na (1 at 2.48, 1 at 2.63 and 1 at 2.75 Å). The shortest Na–Nb distance is 3.28 Å, Na–Na 3.85 Å and Nb–Nb 3.86 Å.", "DFT ends in this structure both from the starting structure and from a learned potential's guess.", "Formation energy: −2.741 eV per atom, from bcc Na (space group Im-3m), bcc Nb (space group Im-3m) and O₂ molecules.", "Magnetism: no moments survive from a start with parallel spins.", "Band gap (r²SCAN): 2.86 eV, direct, at Γ. The valence bands are as high at the zone-boundary point k = (0.5, 0.5, 0), to within 0.01 eV. Here k is in the reciprocal axes of the conventional cell."]}, "run_times": {"this_calculation": ["The learned potential PET-MAD, first guess at the structure, which DFT may not use (40 atoms): 10 s on 4 vCPUs (AMD EPYC).", "ABINIT, r²SCAN single point, 3 runs (40 atoms): from 9.7 min (12 k-points, spin-polarised, light settings) to 20 min (50 k-points) on 16 vCPUs (AMD EPYC), summing to 44 min.", "The learned potential PET-OMat, finite-difference Hessian to precondition DFT's relaxation, 2 runs (40 atoms): 16 to 18 s each on 4 vCPUs (AMD EPYC).", "ABINIT, r²SCAN relaxation, 2 runs (40 atoms): 18 min (12 k-points, 3 steps) and 55 min (9 k-points, 9 steps) on 16 vCPUs (AMD EPYC).", "ABINIT, r²SCAN single point with band energies (40 atoms, 18 k-points, bands at 85 k-points): 25 min on 16 vCPUs (AMD EPYC).", "Together these used 38 vCPU-hours."]}}